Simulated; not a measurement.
{"formula": "C9H14Cl2OTi", "space_group": "P2_1", "property": "Bader charges", "method": {"name": "r²SCAN+rVV10, with Bader's analysis of the density", "program": "our DFT code", "known_error": "In our tests on over 100 crystals, our DFT code's and VASP's mean charges of an element differed by 0.01 e in the median, and by about 0.3 e at most, in perchlorates, where our DFT code's match a calculation with all the electrons."}, "notes": ["Sites are numbered by element in the order of the structure's list, and are given only where an element's atoms differ by 0.05 e or more.", "A Bader charge is not an oxidation state: in a salt it's usually smaller, and in an alloy it also counts how the atoms share the space.", "Our own script averages the atoms' charges, and gives any maximum of the density on a bond between two like atoms of a non-metal or metalloid to those atoms.", "The remaining notes are on the crystal's structure and ground state.", "In a crystal of molecules, the gap in r²SCAN+rVV10 was typically 35 to 45% narrower than by G₀W₀ in our tests."], "structure": {"cell": {"a": 6.796, "b": 9.093, "c": 9.06, "beta": 109.13}, "sites": [["Ti", "2a", 0.1756, 0.0038, 0.2156], ["H", "2a", 0.1105, 0.3927, 0.0476], ["H", "2a", 0.1229, 0.5882, 0.0501], ["H", "2a", 0.1435, 0.0832, 0.5723], ["H", "2a", 0.1932, 0.413, 0.5723], ["H", "2a", 0.2182, 0.8945, 0.6048], ["H", "2a", 0.2214, 0.1721, 0.9401], ["H", "2a", 0.2297, 0.4867, 0.9253], ["H", "2a", 0.2133, 0.8777, 0.915], ["H", "2a", 0.2527, 0.5972, 0.5417], ["H", "2a", 0.3488, 0.4562, 0.3514], ["H", "2a", 0.3858, 0.0352, 0.7161], ["H", "2a", 0.4765, 0.3195, 0.491], ["H", "2a", 0.4896, 0.2421, 0.2223], ["H", "2a", 0.4718, 0.7667, 0.1812], ["C", "2a", 0.1048, 0.4906, 0.9764], ["C", "2a", 0.274, 0.007, 0.6019], ["C", "2a", 0.3149, 0.0958, 0.0262], ["C", "2a", 0.3094, 0.9408, 0.0131], ["C", "2a", 0.3204, 0.4895, 0.5805], ["C", "2a", 0.4548, 0.1325, 0.175], ["C", "2a", 0.4378, 0.4367, 0.4744], ["C", "2a", 0.4455, 0.8821, 0.1538], ["C", "2a", 0.4631, 0.5005, 0.7451], ["O", "2a", 0.3723, 0.021, 0.4853], ["Cl", "2a", 0.0436, 0.2148, 0.2867], ["Cl", "2a", 0.095, 0.7787, 0.2973]], "relaxed_in": "r²SCAN+rVV10", "starting_structure": "a measured one from the Crystallography Open Database"}, "values": {"mean_charges_e": {"Ti": 1.94, "H": 0.06, "C": -0.04, "O": -1.14, "Cl": -0.63}, "charges_of_unlike_sites_e": {"H1": 0.01, "H2": 0.01, "H3": 0.07, "H4": 0.06, "H5": 0.05, "H6": 0.11, "H7": 0.01, "H8": 0.12, "H9": 0.05, "H10": 0.05, "H11": 0.03, "H12": 0.04, "H13": 0.08, "H14": 0.08, "C1": -0.44, "C2": 0.43, "C3": -0.17, "C4": -0.16, "C5": 0.03, "C6": -0.17, "C7": 0.44, "C8": -0.18, "C9": -0.13}, "mean_basin_volumes_Å3": {"Ti": 8.6, "H": 6.5, "C": 10.1, "O": 11.5, "Cl": 30.6}}, "ground_state": {"method": "r²SCAN+rVV10", "program": "our DFT code", "energy_above_hull_meV_per_atom": 184, "magnetic_order": "none"}, "run_times": {"this_property": ["Our DFT code, r²SCAN+rVV10 single point with Bader charges (54 atoms, 72 k-points): 74 s on 16 vCPUs (Intel Xeon)."]}}